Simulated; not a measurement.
{"formula": "CaIrO3", "space_group": "Cmcm", "property": "the elastic constants, and the bulk, shear and Young's moduli", "method": {"name": "small strains, starting from the crystal as relaxed in optB88-vdW", "program": "VASP 6.6.1", "run_in": "optB88-vdW", "as_run": ["VASP strained the relaxed crystal, in optB88-vdW."], "in_general": "The cell is strained slightly along each independent direction, its atoms are relaxed, and the elastic constants are read from the stresses, in the ground state's own method and magnetic order. The moduli are Hill's means for a dense polycrystal at 0 K. They say how a perfect crystal gives at first, and nothing of when it yields or breaks. Our DFT code, VASP or ABINIT gives the forces and stresses, and our own scripts fit the constants to them. Outside our DFT code they also relax the atoms, and they correct VASP's stress for its cutoff.", "caveats": ["The ground state's runs didn't search the filling of the open d or f shell, so a state of lower energy, perhaps with a gap, may have been missed."]}, "notes": ["VASP strained the relaxed crystal, in optB88-vdW."], "values": {"bulk_modulus_in_GPa": 168, "shear_modulus_in_GPa": 76, "Young's_modulus_in_GPa": 197}, "structure": {"cell": {"a": 3.196, "b": 9.795, "c": 7.319}, "sites": [["Ca", "4c", 0, 0.2487, 0.25], ["Ir", "4a", 0, 0, 0], ["O", "4c", 0, 0.9214, 0.25], ["O", "8f", 0, 0.3731, 0.5505]], "relaxed_in": "optB88-vdW", "starting_structure": "a measured one from the Crystallography Open Database"}, "notes_on_the_results": {"notes": ["Elastic constants in GPa (atoms relaxed under strains of about 2%, x along a and y in the plane of a and b): C₁₁ = 376, C₁₂ = 99.9, C₁₃ = 76.7, C₂₂ = 226, C₂₃ = 122, C₃₃ = 339, C₄₄ = 64.7, C₅₅ = 48.9, C₆₆ = 74.8.", "A polycrystal, by Hill's mean: bulk modulus 168 GPa, shear modulus 75.7 GPa, Young's modulus 197 GPa, Poisson's ratio 0.30."]}, "run_times": {"this_calculation": ["The learned potential PET-OMat, finite-difference Hessian to precondition DFT's relaxation, 7 runs (20 atoms): 13 to 16 s each on 4 vCPUs (AMD EPYC), summing to 97 s.", "VASP, optB88-vdW relaxation in a fixed cell for the elastic constants, 7 runs (20 atoms, 1,296 k-points, spin-polarised): from 54 min (2 steps) to 3.5 h (4 steps) on 32 vCPUs, summing to 16 h.", "Together these used 513 vCPU-hours."]}}